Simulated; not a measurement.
{"formula": "SrCu2In4", "space_group": "Pnma", "property": "Bader charges", "method": {"name": "r²SCAN, with Bader's analysis of the density", "program": "our DFT code", "known_error": "In our tests on over 100 crystals, our DFT code's and VASP's mean charges of an element differed by 0.01 e in the median, and by about 0.3 e at most, in perchlorates, where our DFT code's match a calculation with all the electrons."}, "notes": ["Sites are numbered by element in the order of the structure's list, and are given only where an element's atoms differ by 0.05 e or more.", "A Bader charge is not an oxidation state: in a salt it's usually smaller, and in an alloy it also counts how the atoms share the space.", "Our own script averages the atoms' charges, and gives any maximum of the density on a bond between two like atoms of a non-metal or metalloid to those atoms.", "Electrons between the atoms, as in an electride, count as an atom's unless the density has a maximum there."], "values": {"mean_charges_e": {"Sr": 1.31, "Cu": -0.5, "In": -0.08}, "charges_of_unlike_sites_e": {"In1": 0.15, "In2": -0.17, "In3": -0.1, "In4": -0.19}, "mean_basin_volumes_Å3": {"Sr": 18.9, "Cu": 18.4, "In": 24.6}}, "structure": {"cell": {"a": 18.382, "b": 4.571, "c": 7.337}, "sites": [["Sr", "4c", 0.1365, 0.25, 0.0219], ["Cu", "4c", 0.2219, 0.25, 0.5357], ["Cu", "4c", 0.4606, 0.25, 0.7604], ["In", "4c", 0.075, 0.25, 0.5027], ["In", "4c", 0.3038, 0.25, 0.2308], ["In", "4c", 0.3147, 0.25, 0.8314], ["In", "4c", 0.4668, 0.25, 0.3217]], "relaxed_in": "r²SCAN", "starting_structure": "a calculated one from the Alexandria database"}, "ground_state": {"method": "r²SCAN", "program": "our DFT code", "energy_above_hull_meV_per_atom": 58, "magnetic_order": "none"}, "run_times": {"this_property": ["Our DFT code, r²SCAN single point with Bader charges (28 atoms, 140 k-points): 26 s on 16 vCPUs (AMD EPYC)."]}}